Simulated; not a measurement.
{"formula": "DyCo2B2", "space_group": "I4/mmm", "property": "orbital make-up of the electronic states", "method": {"name": "r²SCAN, with Löwdin's projections of the states", "program": "our DFT code", "known_error": "In our tests on 61 crystals, our DFT code and VASP agreed within 0.05 eV on a centre and 1 point on a share nine times in ten, but another choice of orbitals often changes a share by 10 to 60% of itself, and typically moves a centre by 0.1 eV, or by 0.3 for an early metal's d and 0.7 for a metal's p."}, "notes": ["Our DFT code projects the states on free atoms' orbitals, made orthogonal by Löwdin's method, and our own script averages over energy, so counts and shares are approximate.", "A shell's centre is the mean energy of the middle 80% of its filled states, over all its element's atoms, and its marks are the means around their 10% and 90% points. Its count includes its share of the bonds, so a formally empty shell has one too.", "Energies are from the Fermi level, and states are counted down to −12 eV, or −17 for Dy 5d and B 2p. A shell may have gaps between its marks, so its centre is a mean and needn't be a level. Weight in a distant band can pull a mark far out, and the centre too.", "Densities of states are of both spins, and are converged to about 5%, except beside narrow peaks and in dips. Those at the Fermi level are averaged over about 0.1 eV, so beside a steep edge they take in its tail.", "The rest of the states lies in shells that aren't named, such as most elements' outer s, or in no orbital, as between the atoms. Most metals' empty p shells aren't projected on, so their neighbours' counts and shares take in part of that weight.", "The d shell of Dy is wide enough to take in part of the neighbours' states, so its weight in the filled states and at the Fermi level can be too high.", "The remaining notes are on the crystal's structure and ground state.", "Dy is calculated as trivalent, with its 4f electrons held in the core, so their moment and levels are left out. Its PAW file is pslibrary's, regenerated with an added f projector that was set by agreement with VASP."], "caution": "The crystal's structure or ground state is in some doubt; see the notes after the results.", "values": {"filled_shells": {"Dy 5d": {"electrons_per_atom": 2.1, "centre_eV": -3.34, "lower_mark_eV": -8.0, "upper_mark_eV": -0.5}, "Co 3d": {"electrons_per_atom": 7.8, "centre_eV": -2.42, "lower_mark_eV": -4.7, "upper_mark_eV": -0.9}, "B 2p": {"electrons_per_atom": 2.6, "centre_eV": -3.55, "lower_mark_eV": -5.8, "upper_mark_eV": -1.5}}, "states_at_the_fermi_level_per_eV_per_atom": 0.28, "mean_states_per_eV_per_atom_in_ranges_from_the_fermi_level": {"−1.5 to 0 eV": 0.76, "−0.3 to 0 eV": 0.35, "0 to 0.3 eV": 0.28, "0 to 1.5 eV": 0.51}, "shares_at_the_fermi_level_percent": {"Co 3d": 49, "Dy 5d": 23, "B 2p": 20, "the rest": 8}, "states_at_the_fermi_level_per_eV_per_atom_of_its_element": {"Dy 5d": 0.32, "Co 3d": 0.35, "B 2p": 0.14}}, "structure": {"cell": {"a": 3.529, "c": 9.35}, "sites": [["Dy", "2a", 0, 0, 0], ["Co", "4d", 0, 0.5, 0.25], ["B", "4e", 0, 0, 0.3464]], "relaxed_in": "r²SCAN", "starting_structure": "a calculated one from the Materials Project"}, "ground_state": {"method": "r²SCAN", "program": "our DFT code", "energy_above_hull_meV_per_atom": 0, "magnetic_order_without_4f_moments": "none"}, "notes_on_the_results": {"notes": ["Within 1.5 eV of the Fermi level the density of states, per eV and atom and averaged over about 0.1 eV, is highest (1.51) at −1.00 eV. It stays above half of that from −1.88 to −0.83 eV, which reaches beyond those 1.5 eV. Within 1.5 eV of the Fermi level it is lowest (0.27) at +0.10 eV.", "The remaining notes are on the crystal's structure and ground state.", "Learned potentials relaxed some other structures of this formula and put them higher, and DFT didn't calculate them, so one may still be lower."]}, "run_times": {"this_property": ["Our DFT code, r²SCAN single point with density of states (5 atoms, 11×11×11 k-mesh, 20×20×20 k-mesh for the density of states): 27 s on 4 vCPUs (AMD EPYC)."]}}